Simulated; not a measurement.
{"formula": "CuNbSe2", "space_group": "P6_3mc", "property": "relaxed structure and formation energy", "method": {"name": "r²SCAN", "program": "dft", "known_error": "On compounds other than oxides and halides in our tests, it missed measured formation enthalpies by 0.06 eV per atom and volumes by 1.6% on average. Its competing phases and elements may have used any of our builds. Put on one zero, their energies agreed within 0.13 meV per atom in nine of ten, but about one magnetic run in fifty ended in another state."}, "notes": ["A learned potential took the relaxation's first steps, and DFT finished it. No distortion of lower symmetry was looked for, except any that an order of spins or orbitals brings, so the crystal may be unstable against one.", "The hull is built from a list of measured and predicted phases of these elements, in the same method. Most of those were relaxed by a learned potential and then loosely by DFT, which in a few left the potential's cell as it was.", "In our tests the cohesive energies of 22 transition metals missed by 0.4 eV per atom on average, and a compound carries its elements' errors in proportion.", "A label such as Se1 counts that element's sites, in the structure's order.", "The formation energy is relative to fcc Cu, bcc Nb and trigonal Se.", "Our list of phases has no other structure of this formula, so none was compared.", "The relaxed crystal is itself among the listed phases, one from the Materials Project.", "r²SCAN puts Cu's and Ag's filled d levels too high, so such a compound's gap is typically 0.6 to 1.1 eV too narrow, and can close."], "caution": "Some of these results are doubtful; see the notes after them.", "structure": {"cell": {"a": 3.554, "c": 13.795}, "sites": [["Cu", "2b", "1/3", "2/3", 0], ["Nb", "2b", "1/3", "2/3", 0.2149], ["Se", "2b", "1/3", "2/3", 0.5928], ["Se", "2b", "1/3", "2/3", 0.8323]], "relaxed_in": "r²SCAN", "before_relaxation": {"source": "a calculated one from the Alexandria database", "space_group": "P6_3mc", "cell": {"a": 3.573, "c": 13.932}, "sites": [["Cu", "2b", "1/3", "2/3", 0], ["Nb", "2b", "1/3", "2/3", 0.2154], ["Se", "2b", "1/3", "2/3", 0.594], ["Se", "2b", "1/3", "2/3", 0.8322]]}}, "values": {"formation_energy_eV_per_atom": -0.703, "energy_above_hull_meV_per_atom": 65, "cohesive_energy_eV_per_atom": 4.55, "band_gap_eV": 0.0, "states_at_fermi_level_per_eV_per_atom": 0.03, "unenhanced_sommerfeld_coefficient_mJ_per_K2_per_mol_of_atoms": 0.07, "density_g_per_cm3": 6.92, "volume_Å3_per_atom": 18.86, "magnetic_order": "none", "dimensions_of_bonding": 3, "is_polar": true, "nearest_neighbours_Å": {"Cu–Se": 2.31, "Nb–Se": 2.61}, "neighbours": {"Cu": "4 Se (1 at 2.31 and 3 at 2.42 Å) and 1 Nb at 2.96 Å [CuSe₄, with angles of 95 and 122°]", "Nb": "6 Se (3 at 2.61 and 3 at 2.65 Å), 1 Cu at 2.96 Å and 6 Nb at 3.55 Å [NbSe₆ trigonal prism]", "Se1": "3 Cu at 2.42 Å and 3 Nb at 2.65 Å", "Se2": "1 Cu at 2.31 Å and 3 Nb at 2.61 Å"}, "shortest_distances_of_other_pairs_Å": {"Cu–Cu": 3.55}, "lowest_mixture_of_other_formulas": [{"formula": "Nb5Se8", "space_group": "P6_3/mmc", "share_of_atoms": 0.542, "formation_energy_eV_per_atom": -1.043, "structure_is_by_analogy": true}, {"formula": "Cu3NbSe4", "space_group": "P-43m", "share_of_atoms": 0.333, "formation_energy_eV_per_atom": -0.609, "structure_is_from": "the Materials Project"}, {"formula": "Cu", "share_of_atoms": 0.125}], "energy_above_that_mixture_meV_per_atom": 65}, "notes_on_the_results": {"notes": ["The states at the Fermi level are averaged over about 0.1 eV. Its bands overlap so little that this average may be what gives it most of them, so they and the Sommerfeld coefficient are only rough.", "Through its 4 Se, Cu shares a face with 1 Nb, and corners with 6 Cu (Cu–Se–Cu 95°) and 9 Nb. Through its 6 Se, Nb shares a face with 1 Cu, edges with 6 Nb, and corners with 9 Cu.", "No lower state came from starting with parallel spins.", "It has no gap, as the valence and conduction bands overlap, by at least 0.05 eV."]}, "run_times": {"relaxation_and_ground_state": ["The learned potential PET-MAD, first guess at the structure, which DFT may not use (8 atoms): 12 s on 4 vCPUs (AMD EPYC).", "r²SCAN single point, 5 runs (8 atoms): from 11 s (300 k-points, light settings) to 25 s (784 k-points) on 4 vCPUs (AMD EPYC), summing to 82 s.", "r²SCAN relaxation (8 atoms, 363 k-points, 5 steps): 26 s on 4 vCPUs (AMD EPYC).", "r²SCAN single point with band energies, 2 runs (8 atoms, 363 k-points): 14 s (bands at 11 k-points) and 33 s (bands at 144 k-points) on 4 vCPUs (AMD EPYC).", "r²SCAN single point with band energies (8 atoms, 363 k-points, bands at 447 k-points): 20 s on 16 vCPUs (AMD EPYC).", "Together these used 16 vCPU-minutes."]}}